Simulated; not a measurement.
{"formula": "AgAuCl4", "space_group": "C2/c", "property": "surface energy and band edges", "of": {"face": "(1 0 0)", "termination": "Cl, with Cl at 0.22 Å and AgAu at 1.54 Å beneath it as cut"}, "method": {"name": "r²SCAN+rVV10 on a slab, with HSE06 for the band edges that are marked so", "program": "dft", "known_error": "In our tests on ten faces, ionisation energies were on average 0.4 eV off in HSE06 and 0.8 in r²SCAN, and up to 1.1 and 1.7 too low (MgO), and seven faces' affinities 0.3 and 0.4 eV off on average, and up to 0.9 and 1.2; the surface energy is untested."}, "notes": ["Layers, chains or molecules can stay where the learned potential left them, with forces under the limit, so the outer atoms' moves are unsure.", "The cut breaks no bond between nearest neighbours.", "The slab is bare and stoichiometric. A learned potential (PET-OMat) chose its cut and starting positions, from which r²SCAN+rVV10 relaxed it, with its middle held. A reconstruction may have been missed.", "The values leave out spin–orbit coupling.", "The remaining notes are on the crystal's structure and ground state.", "r²SCAN+rVV10 puts Cu's and Ag's filled d levels too high, so such a compound's gap is typically 1 to 2 eV too narrow, and can close."], "values": {"surface_energy_J_per_m2": 0.13, "cleavage_energy_meV_per_A2": 16.1, "ionisation_energy_eV": 6.93, "electron_affinity_eV": 6.22, "ionisation_energy_hse06_eV": 7.66, "electron_affinity_hse06_eV": 5.88, "gap_at_face_eV": 0.71, "tensile_surface_stress_averaged_over_directions_N_per_m": 0.0, "outer_atoms_move_out_from_slab_middle_A": {"Cl": -0.01}}, "structure": {"cell": {"a": 12.405, "b": 4.024, "c": 13.041, "beta": 117.84}, "sites": [["Ag", "4e", 0, 0.4836, 0.25], ["Au", "4a", 0, 0, 0], ["Cl", "8f", 0.1206, 0.016, 0.4087], ["Cl", "8f", 0.1404, 0.3197, 0.6502]], "relaxed_in": "r²SCAN+rVV10", "starting_structure": "a measured one from the Crystallography Open Database", "slab": {"atoms": 36, "thickness_A": 16.5, "surface_cell": {"a": 4.02, "b": 13.04, "gamma": 90.0}}}, "ground_state": {"method": "r²SCAN+rVV10", "program": "dft", "energy_above_hull_meV_per_atom": 0, "magnetic_order": "none"}, "run_times": {"this_property": ["The learned potential PET-OMat, first guess at the structure, which DFT may not use (12 atoms): 11 s on 4 vCPUs (Intel Xeon).", "The learned potential PET-OMat, screening and relaxations of candidate slabs, 3 runs (at most 128 atoms): from 55 s (1 face) to 6.5 min (15 faces) on 16 vCPUs (Intel Xeon), summing to 9.0 min.", "r²SCAN+rVV10 relaxation in a fixed cell, 6 runs (cell with vacuum): from 23 s (24 atoms, 12 k-points, 5 steps) to 3.2 min (48 atoms, 8 k-points, 14 steps) on 16 vCPUs, summing to 8.3 min.", "r²SCAN+rVV10 single point, 12 runs: from 8 s (12 atoms, 147 k-points) to 62 s (72 atoms, 10 k-points, cell with vacuum) on 16 vCPUs, summing to 5.3 min.", "r²SCAN+rVV10 single point (24 atoms, 8 k-points, cell with vacuum): 32 s on 4 vCPUs (Intel Xeon).", "r²SCAN+rVV10 single point with band energies, 3 runs (cell with vacuum): from 37 s (36 atoms, 21 k-points, bands at 21 k-points) to 2.7 min (72 atoms, 10 k-points, bands at 17 k-points) on 16 vCPUs (Intel Xeon), summing to 5.0 min.", "r²SCAN+rVV10 single point with band energies, 2 runs (12 atoms, bands at 1 k-point): 12 s (64 k-points) and 17 s (100 k-points) on 4 vCPUs (Intel Xeon).", "HSE06 single point with band energies (12 atoms, 64 k-points, bands at 1 k-point): 37 s on 16 vCPUs (AMD EPYC).", "HSE06 single point, 3 runs (cell with vacuum): from 49 s (24 atoms, 8 k-points) to 4.4 min (48 atoms, 6 k-points) on 16 vCPUs, summing to 6.4 min.", "Together these used 9.3 vCPU-hours.", "These runs were for 3 cuts of its faces together."]}}